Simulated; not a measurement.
{"material": "amorphous In₆₅Zn₁₈Ga₁₁Si₆ oxide", "nominal_atomic_percent": {"Ga": 4.51, "In": 26.64, "O": 59.02, "Si": 2.46, "Zn": 7.38}, "how_its_cells_were_made": "The learned potential PET-MAD-S 1.6 cooled 6 melts of about 100 atoms (starting temperature 3100 to 3600 K) at 68 to 78 K/ps, with its pressure corrected to DFT's, to 45% of their starting temperature, and then to 300 K in a few ps. VASP, in r²SCAN+rVV10 without spin, then relaxed each glass's atoms and volume at 0 K. Springs kept the hot anions from pairing. So fast a quench leaves more disorder than a real glass has, and the composition may really crystallise or unmix.", "cell": "Number 5 of 6. One cell's values scatter about the glass's.", "atoms_in_the_cell": {"Ga": 5, "In": 27, "O": 60, "Si": 2, "Zn": 8}, "structure": {"method": "A learned potential's quench, last relaxed in r²SCAN+rVV10 by our DFT code.", "cubic_cell_side_angstrom": 10.927, "positions_angstrom": {"Ga": [[2.34, 5.57, 7.54], [1.25, 5.68, 2.34], [7.56, 3.54, 5.64], [5.37, 9.2, 4.4], [2.79, 0.49, 1.22]], "In": [[10.88, 3.31, 1.18], [2.8, 0.65, 8.3], [10.55, 6.57, 10.39], [1.93, 2.55, 3.23], [7.42, 6.47, 4.25], [1.37, 8.71, 8.58], [5.29, 1.31, 3.02], [8.06, 1.01, 0.87], [8.77, 9.13, 9.31], [2.56, 3.67, 10.24], [5.66, 9.32, 0.8], [5.77, 6.82, 7.21], [8.08, 3.76, 9.92], [5.16, 1.79, 10.59], [9.05, 6.32, 7.51], [10.24, 8.19, 4.05], [7.92, 1.27, 7.73], [4.37, 6.85, 2.39], [10.37, 4.94, 4.94], [4.72, 4.67, 4.81], [7.37, 4.04, 2.2], [2.17, 2.65, 6.31], [5.72, 5.82, 10.42], [10.78, 0.94, 9.48], [10.82, 3.72, 8.19], [2.29, 7.72, 5.12], [10.87, 10.73, 6.25]], "O": [[2.04, 7.3, 7.13], [6.52, 5.3, 8.6], [9.18, 4.3, 6.61], [7.42, 10.12, 1.65], [9.16, 9.83, 5.21], [7.36, 5.08, 0.43], [4.12, 5.31, 7.05], [10.74, 5.47, 1.2], [2.27, 7.17, 1.92], [6.54, 5.28, 5.8], [3.23, 2.84, 8.22], [3.58, 1.02, 6.21], [3.68, 6.41, 4.29], [8.63, 7.52, 2.99], [2.1, 4.12, 1.68], [2.67, 9.61, 1.23], [10.38, 7.79, 8.5], [9.61, 10.8, 10.86], [6.38, 2.31, 1.61], [1.6, 5.23, 9.19], [8.84, 7.72, 10.79], [1.04, 4.52, 6.56], [0.88, 9.25, 4.76], [7.08, 1.77, 9.89], [4.82, 0.24, 1.13], [0.56, 2.88, 10.15], [1.26, 7.91, 10.58], [5.54, 8.49, 2.74], [4.83, 7.38, 0.39], [1.51, 10.59, 9.68], [9.26, 2.42, 8.79], [3.25, 0.95, 3.09], [8.89, 2.97, 0.91], [5.86, 2.82, 4.5], [4.88, 8.53, 8.05], [8.5, 1.78, 5.53], [0.72, 6.36, 4.0], [0.01, 3.5, 3.45], [9.48, 10.66, 7.98], [6.44, 2.69, 7.11], [4.68, 3.99, 10.23], [3.64, 9.27, 4.82], [1.76, 10.11, 7.07], [4.67, 0.12, 9.04], [9.27, 0.81, 2.82], [9.57, 5.15, 9.19], [6.4, 8.03, 5.4], [6.12, 0.0, 4.46], [0.93, 1.27, 4.9], [2.98, 3.57, 4.66], [1.01, 1.31, 1.65], [3.12, 1.75, 10.83], [6.61, 10.53, 7.3], [9.33, 6.79, 5.48], [8.35, 4.39, 4.01], [0.15, 8.88, 1.91], [7.69, 7.84, 7.8], [6.67, 9.59, 9.8], [0.7, 1.72, 7.59], [5.88, 5.44, 2.99]], "Si": [[1.57, 8.47, 1.15], [5.67, 9.86, 8.52]], "Zn": [[10.02, 1.95, 4.23], [2.55, 10.81, 4.9], [5.05, 3.82, 8.1], [5.41, 1.42, 5.97], [8.05, 0.15, 4.17], [8.52, 8.58, 1.47], [10.64, 10.78, 1.74], [7.79, 9.13, 6.35]]}}, "density": {"method": "The volume that VASP's r²SCAN+rVV10 gave after the learned potential's quench.", "known_error": "It was 4% from the measured density (root mean square) in 45 oxide glasses and dense films.", "g_per_cm3": 6.35}, "thermal_conductivity": {"method": "Calculated by the harmonic theory of Allen and Feldman, in r²SCAN+rVV10 without spin, by our plane-wave PAW DFT code. That relaxed the cell's atoms again at its volume, to 0.003 eV/Å, and found its force constants by perturbation theory, at 500 eV and Γ. They were interpolated to 4×4×4 wavevectors, with the long-ranged forces of the Born charges. A mode's diffusivity sums its couplings to the others by the heat flux, and we gave that sum's delta function a Gaussian's standard deviation of 1 meV, which is four spacings of the lower half of the modes. The modes have Bose–Einstein statistics, and the structure is frozen at every temperature. Anharmonicity, the long free paths of sound waves, any electrons' heat and a film's interfaces are left out.", "known_error": "It usually reads low, and it failed its check on films. For about 55 bulk oxide glasses at room temperature, it gave a median 0.8 of the measured value, and 0.65 to 1.1 for eight in ten. About a quarter of those were measured as diffusivities, which we multiplied by our own heat capacities. For 19 oxide and nitride films the median was 0.8 too, but that range was 0.5 to 1.6, and it predicted the changes between one laboratory's films no better than assuming none. In–Zn and In–Ga–Zn oxides read 0.45 to 0.75, and no oxide of Hf or Zr could be checked. Other temperatures are nearly unchecked, and the cold values can be much lower still, as Si₃N₄'s was at 100 K.", "at_300_k_w_per_m_k": 0.756, "along_x_y_and_z_at_300_k_w_per_m_k": [0.755, 0.793, 0.721], "by_temperature_w_per_m_k": {"100 K": 0.433, "150 K": 0.565, "200 K": 0.655, "250 K": 0.715, "300 K": 0.756, "400 K": 0.805, "500 K": 0.831, "600 K": 0.846}}, "dielectric_response": {"method": "Perturbation theory in r²SCAN+rVV10 by our DFT code, on a shifted 2×2×2 mesh, with the ions' part from the harmonic modes at Γ. One soft mode can dominate that part in a cell.", "known_error": "These weren't themselves checked against measurements. In 356 oxide cells both constants were a median 2% above those of a method in VASP, whose static constant erred by about 25% against measured oxides. That one was 1.6 to 1.8 times too high for five of nine films with much La or Zr, and only 0.4 to 0.6 of the four highest measured constants, those of Nb₂O₅, SrTa₂O₆, LaLuO₃ and a bismuth borate.", "electronic_dielectric_constant": 4.24, "static_dielectric_constant": 14.8, "mean_born_charges_e": {"Ga": 3.01, "In": 3.22, "O": -2.1, "Si": 3.38, "Zn": 2.16}}, "run_times": ["r²SCAN+rVV10 relaxation, perturbation theory with a field and Allen–Feldman sums in our DFT code (102 atoms): 674 s on 16 vCPUs (AMD EPYC)."]}